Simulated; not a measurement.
{"formula": "BaTm2CuO5", "space_group": "Pnma", "property": "a calculation that gave no result", "of": "the electronic and static permittivities, Born charges and optical vibrations at Γ", "method": {"name": "the dielectric response, starting from the crystal as relaxed in r²SCAN+D3", "program": "our DFT code", "in_general": "Perturbation theory gives the electronic permittivity and, except in most magnets, the Born charges. Where it can't take the ground state's functional, another stands in. Harmonic vibrations give the ions' part. Against measurements, r²SCAN's electronic permittivity was typically 5% off (HSE06's 2%), at worst 31% high or 66% low, and the top frequency 3%. Across 120 crystals, r²SCAN's static permittivity was typically 4% off below 20, and 21% above. Our DFT code gives the electrons' response and force constants. A repeat uses VASP. Our own scripts take slopes where runs give only forces or Berry phases, impose symmetry and sum rules, find the modes, and apply Gonze and Lee's formulas.", "caveats": ["Our PAW files hold the 4f electrons of Tm in the core, as those of a trivalent ion, so its 4f moments and levels are left out unless a method treats that shell by name."]}, "notes": ["Its times may leave out other runs that it had begun."], "structure": {"cell": {"a": 11.97, "b": 5.577, "c": 7.009}, "sites": [["Ba", "4c", 0.0955, 0.25, 0.0705], ["Tm", "4c", 0.2119, 0.25, 0.6168], ["Tm", "4c", 0.4257, 0.25, 0.8983], ["Cu", "4c", 0.3393, 0.25, 0.2851], ["O", "4c", 0.3983, 0.25, 0.5849], ["O", "8d", 0.0672, 0.5046, 0.6635], ["O", "8d", 0.2274, 0.0028, 0.3589]], "relaxed_in": "r²SCAN+D3", "starting_structure": "a calculated one from the Materials Project"}, "notes_on_the_results": {"notes": ["It was stopped before it finished."]}, "run_times": {"this_calculation": ["Our DFT code, r²SCAN+D3 finite-difference Γ-point phonons with their ground state, unfinished (72 atoms, 16 k-points, spin-polarised): 5.3 h on 16 vCPUs (AMD EPYC)."]}}